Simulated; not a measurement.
{"formula": "HoPO4", "space_group": "I4_1/amd", "property": "the elastic constants, and the bulk, shear and Young's moduli", "method": {"name": "small strains, starting from the crystal as relaxed in PBE+D3", "program": "our DFT code", "run_in": "PBE+D3", "as_run": ["Our DFT code strained the relaxed crystal, in PBE+D3."], "in_general": "The cell is strained slightly along each independent direction, its atoms are relaxed, and the elastic constants are read from the stresses, in the ground state's own method and magnetic order. The moduli are Hill's means for a dense polycrystal at 0 K. They say how a perfect crystal gives at first, and nothing of when it yields or breaks. Our DFT code, VASP or ABINIT gives the forces and stresses, and our own scripts fit the constants to them. Outside our DFT code they also relax the atoms, and they correct VASP's stress for its cutoff.", "caveats": ["Our PAW files hold the 4f electrons of Ho in the core, as those of a trivalent ion, so its 4f moments and levels are left out unless a method treats that shell by name."]}, "notes": ["Our DFT code strained the relaxed crystal, in PBE+D3."], "caution": "Some of these results are doubtful; see the notes after them.", "values": {"bulk_modulus_in_GPa": 150, "shear_modulus_in_GPa": 66, "Young's_modulus_in_GPa": 172}, "structure": {"origin_choice": 2, "cell": {"a": 6.883, "c": 6.017}, "sites": [["Ho", "4a", 0, 0.75, 0.125], ["P", "4b", 0, 0.25, 0.375], ["O", "16h", 0, 0.074, 0.2138]], "relaxed_in": "PBE+D3", "starting_structure": "a measured one from the Crystallography Open Database"}, "notes_on_the_results": {"notes": ["Elastic constants in GPa (atoms relaxed under strains of about 1%, x along a and y in the plane of a and b): C₁₁ = 282, C₁₂ = 30.0, C₁₃ = 98.6, C₃₃ = 365, C₄₄ = 76.0, C₆₆ = 18.4.", "A polycrystal, by Hill's mean: bulk modulus 150 GPa, shear modulus 65.8 GPa, Young's modulus 172 GPa, Poisson's ratio 0.31. The crystal is so anisotropic that the mean is only a rough guide, since Reuss's and Voigt's bounds put the shear modulus between 50.8 and 80.9 GPa."]}, "run_times": {"this_calculation": ["Our DFT code, PBE+D3 relaxation in a fixed cell for the elastic constants, 4 runs (12 atoms, 5×5×5 k-mesh): from 30 s (4 steps) to 57 s (6 steps) on 4 vCPUs (Intel Xeon), summing to 2.7 min."]}}